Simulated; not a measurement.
{"formula": "HgBiSb", "space_group": "C2/m", "property": "Bader charges", "method": {"name": "r²SCAN+rVV10, with Bader's analysis of the density", "program": "our DFT code", "known_error": "In our tests on over 100 crystals, our DFT code's and VASP's mean charges of an element differed by 0.01 e in the median, and by about 0.3 e at most, in perchlorates, where our DFT code's match a calculation with all the electrons."}, "notes": ["A Bader charge is not an oxidation state: in a salt it's usually smaller, and in an alloy it also counts how the atoms share the space.", "Our own script averages the atoms' charges, and gives any maximum of the density on a bond between two like atoms of a non-metal or metalloid to those atoms.", "Electrons between the atoms, as in an electride, count as an atom's unless the density has a maximum there.", "The values leave out spin–orbit coupling."], "values": {"mean_charges_e": {"Hg": -0.09, "Bi": 0.31, "Sb": -0.22}, "mean_basin_volumes_Å3": {"Hg": 28.9, "Bi": 29.9, "Sb": 31.9}}, "structure": {"cell": {"a": 6.333, "b": 6.272, "c": 9.143, "beta": 91.08}, "sites": [["Hg", "4i", 0.2505, 0, 0.0137], ["Bi", "4i", 0.2221, 0, 0.6798], ["Sb", "4i", 0.2519, 0, 0.3338]], "relaxed_in": "r²SCAN+rVV10", "starting_structure": "a calculated one from the Alexandria database"}, "ground_state": {"method": "r²SCAN+rVV10", "program": "our DFT code", "energy_above_hull_meV_per_atom": 61, "magnetic_order": "none"}, "notes_on_the_results": {"notes": ["The remaining notes are on the crystal's structure and ground state.", "Spin–orbit coupling takes the ground state's density of states at the Fermi level from 0.22 to 0.29 per eV per atom."]}, "run_times": {"this_property": ["Our DFT code, r²SCAN+rVV10 single point with Bader charges (6 atoms, 512 k-points): 10 s on 16 vCPUs (AMD EPYC)."]}}